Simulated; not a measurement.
{"formula": "YO", "space_group": "Fddd", "property": "optical response and colour of a metal", "method": {"name": "r²SCAN", "program": "dft", "known_error": "In our tests on 21 metals, its reflectance near 633 nm missed the measured one by 4 percentage points in the median, but by 19 to 28 in copper, TiN and AuAl₂, and in an earlier test by 38 in VN."}, "notes": ["The spectrum is that of independent particles, without local fields or spin–orbit coupling. The free electrons' damping isn't calculated, but taken as 0.1 eV. The transitions between bands are smeared by 0.1 eV, and their lifetimes, which would smooth peaks and dips, are left out.", "A reflectance is a flat surface's at normal incidence, and the colour is that of its mirror reflection in daylight. They and ε are means over polarisations. The film is free-standing and has that mean ε, and the sunlight is AM1.5G. The sphere is far smaller than the wavelength, and a value for a range is a mean over photon energy."], "caution": "Some of these results are doubtful; see the notes after them.", "values": {"unscreened_plasma_energy_of_free_electrons_eV": null, "polarisation_of_plasmon_and_onset": "none, as they are those of the mean ε", "lowest_plasmon_eV": null, "interband_onset_eV": null, "reflectance_percent": {"450 nm": 17, "550 nm": 32, "633 nm": 44, "650 nm": 46}, "permittivity_at_633_nm": {"ε1": -1.3, "ε2": 4.8}, "interband_ε2": {"0.5 eV": 16, "0.75 eV": 29, "1 eV": 17, "1.25 eV": 11, "1.5 eV": 8.3, "2 eV": 4.5, "3 eV": 2.8, "5 eV": 1.5}, "plasmonic_quality_−ε1/ε2_at_633_nm": 0.27, "colour_CIELAB": {"L*": 64, "a*": 7, "b*": 25, "C*": 26}, "sunlight_absorbed_by_an_opaque_piece_percent": 60, "daylight_through_a_10_nm_film_percent": 68, "width_of_hyperbolic_range_eV": 0.0, "absorption_of_a_small_sphere_in_water_um2_per_um3": {"400 to 700 nm": 33, "700 to 1350 nm": 11}, "mean_interband_ε2_from_800_to_2500_nm": 17}, "structure": {"origin_choice": 2, "cell": {"a": 7.453, "b": 8.406, "c": 10.344}, "sites": [["Y", "16f", 0.125, 0.3338, 0.125], ["O", "16g", 0.125, 0.125, 0.2593]], "relaxed_in": "r²SCAN", "starting_structure": "a calculated one from the Alexandria database"}, "ground_state": {"method": "r²SCAN", "program": "dft", "energy_above_hull_meV_per_atom": 76, "magnetic_order": "none"}, "notes_on_the_results": {"notes": ["In this method it is a semimetal, whose few free carriers depend on how the Fermi level is smeared. Their plasma energy comes out about 1.2 eV (1.1 along a, 0.8 along b and 1.6 along c), which is too rough to count as a value, and the plasmon gets none either.", "Up to 8 eV, the mean ε₂ of the transitions between bands has local peaks of 29 at 0.8 eV and 3.3 at 6.1 eV. It is already over 1 at 0.3 eV, the lowest energy that is looked at, so no onset is given.", "At 633 nm, by axis, ε is −0.45 + 6.4i along a, 0.16 + 5.7i along b and −3.6 + 2.4i along c. Depending on the polarisation, it reflects 36% along a, 32% along b and 64% along c, a contrast of 31 points by the unrounded values.", "Between 0.5 and 5 eV, a small sphere of it in water absorbs with its most prominent peak at 2.03 eV, where its cross-section for each volume is 51 μm² per μm³ and ε is −3.0 + 2.0i for the polarisation that absorbs most. The sphere's plasmon needs ε₁ near −3.5 and a small ε₂.", "From 0.77 eV to 2.66 eV, ε₁ is negative for one polarisation and positive for another. But to count as hyperbolic it has to be larger in size than ε₂ in both, and no such range is 0.05 eV wide. Within that stretch it comes nearest at 1.24 eV, where ε is 2.8 + 11i along a, 5.9 + 8.6i along b and −14 + 14i along c.", "The remaining notes are on the crystal's structure and ground state.", "The ground state's bands, in r²SCAN, touch or overlap only slightly, and that functional can close a real gap."]}, "run_times": {"this_property": ["r²SCAN single point with independent-particle optics (8 atoms, 432 k-points, 102 bands, k·p interpolation between the k-points): 89 s on 4 vCPUs (AMD EPYC)."]}}